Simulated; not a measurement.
{"film": "amorphous In–Ga–Zn oxide (In:Ga:Zn = 1:2:1)", "defect": "one added H", "method": "Plane-wave PAW DFT in VASP 6.6.1, with the potentials In_d, Ga_d_GW, Zn, O and H, at 450 eV, in a periodic amorphous cell of about 72 metal atoms, made self-consistent at the one k-point (¼, ¼, ¼). Each run begins with a rough one in PBEsol, which in a charged cell gives a BRMIX warning, as it starts from neutral atoms. Every run is a single point at a structure that r²SCAN relaxed in our DFT code, in a cell that a learned potential had quenched. A defect's structure is a minimum from a search about one site. It needn't be the lowest there, nor its charge the stable one. The cell has one defect for about 100 O, and a uniform background cancels any charge. Its O are matched to the perfect film's by the least movement, which also names any vacant site, and a distance from the defect is from the nearest of that site and its H. r²SCAN and LAK are meta-GGAs, and HSE06 is a screened hybrid. A quadrupole coupling, as NMR sees it, is C_Q = eQV_zz/h, where V_zz is the largest principal value in size of the electric field gradient at the nucleus, with the atoms at rest and no spin. η is that tensor's asymmetry, from 0 to 1, and near 1 the sign of C_Q means little. Q is 2.85783 for ²H, −25.58 for ¹⁷O, 772 for ¹¹⁵In, 107 for ⁷¹Ga and 122 for ⁶⁷Zn, in mb (Pyykkö, Mol. Phys. 116, 1328, 2018), the last good to 8%. The cores are frozen, so their polarisation is left out. The atoms described are any H, any hydroxyl's O, the nearest metal to any H on metal and, where electrons are trapped, the nearby metal or pair of metals whose spheres gain most s electrons in r²SCAN. Beside an H, those must also match the metals that hold the electrons in our DFT code. If that leaves no O or no metal, the most changed one is added, which is that within 4 Å whose 1s level the defect moves most, up or down. In, Ga and Zn count as bonded to O within 2.65, 2.35 and 2.5 Å, and to H within 2.45, 2.2 and 2.25, and H to O within 1.3.", "film's_making": "The film is modelled by 8 cubic, periodic and stoichiometric cells of 171 atoms, with no surface and no hydrogen of their own. A learned potential cooled each from a melt, at 10 K/ps from 1,900 to 700 K, at no pressure. r²SCAN relaxed the cells to zero pressure, though a cube keeps a shear stress of about 1 GPa, and aged them: it put a vacancy (neutral, and +2) or a proton at each O, or a hydride beside each metal atom, relaxed, undid that and relaxed again, and kept any form that was over 0.04 eV lower with no O–O or metal–metal bond. A wider search can still find lower ones. A sputtered or ALD film isn't made so, and its structure may differ.", "known_errors": "Against PySCF's r²SCAN with all electrons in 11 small molecules, the gradients at In, Ga and Zn were on average 10 to 12% too small with the usual potentials, and 2 to 4% with semicore ones, which free the next s and p shells. With either they were about 4% too small at O, and 3% too large at H. In four cells of amorphous InGaZnO₄, semicore potentials raised In's by 10%, Ga's by 9% and Zn's by 4%. No value here is corrected for that. In five defects' cells with the usual potentials, a cutoff of 600 eV or four k-points moved an element's in r²SCAN by under 1% on average. No larger cell was tried, and no second code has repeated a film.", "lab_check": "Against seven measured couplings of Zn, Ga and O in crystalline oxides and hydroxides, r²SCAN's median miss was 20%, which misses our bar of 15%, LAK's 20% and HSE06's 18%. r²SCAN's were 20 to 26% too small at three Ga, 43% at the one Zn, and up to 17% too large at three O. With semicore potentials, which we tried afterwards, its median miss was 18%. We found none at In or H, or in a film.", "series": "Quadrupole couplings: added H atoms in amorphous In–Ga–Zn oxide (In:Ga:Zn = 1:2:1)", "cell": {"name": "cell 4, site 90", "atoms_with_no_defect": "In18 Ga36 Zn18 O99", "side_Å": 12.97, "film's_density_g/cm³": 5.66}, "charge": "−1", "hydrogen_is": "H on metal", "atoms_within_4_Å_of_the_defect_or_described_below,_by_their_numbers_in_this_cell,_xyz_in_Å": "H 171: 0.00 0.00 0.00; Zn 59: -1.38 0.20 -0.91; Ga 23: 0.32 -1.05 1.49; O 80: 1.70 -1.77 0.34; Zn 67: -1.15 1.58 1.72; O 122: 0.74 1.25 2.19; O 119: -0.75 -2.45 0.82; O 73: -1.25 -0.30 2.44; O 90: -2.24 1.65 0.18; O 133: -0.82 1.00 -2.56; Ga 28: 0.19 -2.82 -0.71; O 130: 0.83 -1.74 -2.24; In 16: 2.88 -0.53 -0.75; O 93: -3.02 -0.73 -0.45; O 156: 2.40 1.09 -1.98; In 5: 0.94 0.30 -3.30; Ga 40: 2.36 1.88 1.70; O 164: 1.23 -1.27 3.11; In 3: -2.64 -1.82 1.62; O 116: 3.48 0.79 0.78; O 151: 2.00 3.22 0.43", "about_this_form": ["This form came from a search for H on metal, which usually isn't the lowest at this charge: in r²SCAN a hydroxyl beside a metal–metal bond is often lower.", "The film doesn't go back once this defect is undone, so its changes include a lasting rearrangement."], "nuclei": [{"nucleus": "²H of atom 171", "is": "an H on metal", "neighbours_(and_how_many_O_each_metal_has)": "Zn at 1.67 Å (3 O), Ga at 1.86 Å (4 O); nearest O at 2.47 and 2.63 Å", "C_Q_MHz": {"r²SCAN": 0.056, "LAK": 0.057, "HSE06": 0.059}, "η": {"r²SCAN": 0.23, "LAK": 0.23, "HSE06": 0.24}}, {"nucleus": "¹⁷O of atom 119", "is": "the most changed O within 4 Å", "neighbours_(and_how_many_O_each_metal_has)": "Ga at 1.83 Å (5 O), Ga at 1.88 Å (4 O), In at 2.14 Å (6 O)", "from_the_defect_Å": 2.69, "in_the_perfect_film": "Ga at 1.88 Å (5 O), Ga at 1.94 Å (5 O), Zn at 2.10 Å (4 O), In at 2.23 Å (6 O)", "moved_from_there_Å": 1.14, "in_the_perfect_film_in_r²SCAN": {"C_Q_MHz": 1.13, "η": 0.79}, "C_Q_MHz": {"r²SCAN": 3.5, "LAK": 3.23, "HSE06": 3.71}, "η": {"r²SCAN": 0.83, "LAK": 0.83, "HSE06": 0.83}}, {"nucleus": "⁶⁷Zn of atom 59", "is": "the nearest metal to an H on metal", "neighbours": "O at 1.92, 1.94 and 2.01 Å; H at 1.67 Å; nearest metal Zn at 2.98 Å", "from_the_defect_Å": 1.67, "in_the_perfect_film": "O at 1.91, 1.92, 2.01 and 2.10 Å; nearest metal Ga at 2.94 Å", "moved_from_there_Å": 0.28, "in_the_perfect_film_in_r²SCAN": {"C_Q_MHz": -26.4, "η": 0.34}, "C_Q_MHz": {"r²SCAN": 18.5, "LAK": 18.9, "HSE06": 19.1}, "η": {"r²SCAN": 0.93, "LAK": 0.89, "HSE06": 0.92}}], "other_atoms_within_4_Å": {"columns": "the atom (and its neighbours), its distance from the defect in Å, C_Q in MHz in the perfect film in r²SCAN, the same here in r²SCAN, LAK and HSE06, and η here in r²SCAN", "rows": ["Ga 23 (4 O and 1 H, was 5 O) 1.86 9.3 19.7 19.7 20.4 0.55", "O 80 (InGa3, was InGa2) 2.47 3.61 3.62 3.42 3.72 0.44", "Zn 67 (4 O) 2.60 17.5 22.2 22.7 22.7 0.81", "O 122 (InGaZn, was Ga2Zn) 2.63 5.24 -3.99 -3.75 -4.14 0.86", "O 73 (In2GaZn) 2.76 -2.00 -2.12 -1.92 -2.31 0.76", "O 90 (GaZn3) 2.79 1.45 1.91 1.91 1.95 0.84", "O 133 (In2Zn) 2.87 5.81 5.52 5.02 5.78 0.45", "Ga 28 (5 O) 2.92 -10.8 15.3 15.3 15.8 0.38", "O 130 (In2GaZn) 2.95 2.70 2.96 2.84 3.04 0.46", "In 16 (5 O) 3.03 -267 -279 -276 -293 0.72", "O 93 (InGaZn2) 3.14 2.02 2.20 2.14 2.16 0.34", "O 156 (In3Ga) 3.30 -2.98 -3.11 -2.97 -3.20 0.82", "In 5 (5 O) 3.45 119 -101 -101 -108 0.92", "Ga 40 (4 O) 3.46 12.1 -14.0 -14.2 -14.7 0.90", "O 164 (In2Ga) 3.58 5.19 5.33 4.79 5.65 0.55", "In 3 (6 O) 3.59 133 -111 -109 -117 0.99", "O 116 (In2Ga) 3.66 4.52 4.96 4.58 5.17 0.65", "O 151 (Ga3) 3.82 5.76 5.54 5.09 5.81 0.43"]}, "run_times": ["r²SCAN ground state, with core levels and field gradients, in VASP, 2 runs (171 to 172 atoms): 884 to 1,137 s each on 16 vCPUs (AMD EPYC).", "LAK ground state, with core levels and field gradients, in VASP (172 atoms): 556 s on 16 vCPUs (AMD EPYC).", "HSE06 ground state, with core levels and field gradients, in VASP (172 atoms): 3,242 s on 16 vCPUs (AMD EPYC)."]}